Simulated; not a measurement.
{"formula": "Cd2GeSiP4", "space_group": "I-4", "property": "relaxed structure and formation energy", "method": {"name": "r²SCAN", "program": "dft", "known_error": "On compounds other than oxides and halides in our tests, it missed measured formation enthalpies by 0.06 eV per atom and volumes by 1.6% on average. Its competing phases and elements may have used any of our builds. Put on one zero, their energies agreed within 0.13 meV per atom in nine of ten, but about one magnetic run in fifty ended in another state."}, "notes": ["A learned potential took the relaxation's first steps, and DFT finished it. No distortion of lower symmetry was looked for, except any that an order of spins or orbitals brings, so the crystal may be unstable against one.", "The hull is built from a list of measured and predicted phases of these elements, in the same method. Most of those were relaxed by a learned potential and then loosely by DFT, which in a few left the potential's cell as it was.", "A label such as Cd1 counts that element's sites, in the structure's order.", "The formation energy is relative to hcp Cd, diamond Ge, diamond Si and black P (measured enthalpies usually start from red P or else from white P, which lies higher).", "Our list of phases has no other structure of this formula, so none was compared.", "The gap in r²SCAN is typically 20 to 30% too narrow, by our tests."], "values": {"formation_energy_eV_per_atom": -0.231, "energy_above_hull_meV_per_atom": 0, "cohesive_energy_eV_per_atom": 3.26, "band_gap_eV": 1.62, "gap_is_direct": false, "least_direct_gap_eV": 1.69, "density_g_per_cm3": 4.27, "volume_Å3_per_atom": 21.84, "magnetic_order": "none", "dimensions_of_bonding": 3, "is_polar": false, "nearest_neighbours_Å": {"Si–P": 2.26, "Ge–P": 2.34, "Cd–P": 2.56}, "neighbours": {"Cd1": "4 P at 2.56 Å [CdP₄ tetrahedron, angles 106 to 116°]", "Cd2": "4 P at 2.57 Å [CdP₄ tetrahedron, angles 105 to 119°]", "Ge": "4 P at 2.34 Å [GeP₄ tetrahedron]", "Si": "4 P at 2.26 Å [SiP₄ tetrahedron]", "P": "1 Si at 2.26 Å, 1 Ge at 2.34 Å and 2 Cd at 2.56 and 2.57 Å"}, "shortest_distances_of_other_pairs_Å": {"Cd–Cd": 3.91, "Cd–Ge": 3.91, "Cd–Si": 3.91, "Ge–Si": 3.91}, "lowest_mixture_of_other_formulas": [{"formula": "CdGeP2", "space_group": "I-42d", "share_of_atoms": 0.5, "formation_energy_eV_per_atom": -0.171, "structure_is_from": "the Materials Project"}, {"formula": "CdSiP2", "space_group": "I-42d", "share_of_atoms": 0.5, "formation_energy_eV_per_atom": -0.29, "structure_is_from": "the Materials Project"}], "energy_above_that_mixture_meV_per_atom": 0}, "structure": {"cell": {"a": 5.728, "c": 10.65}, "sites": [["Cd", "2a", 0, 0, 0], ["Cd", "2c", 0, 0.5, 0.25], ["Ge", "2b", 0, 0, 0.5], ["Si", "2d", 0, 0.5, 0.75], ["P", "8g", 0.2101, 0.2561, 0.628]], "relaxed_in": "r²SCAN", "before_relaxation": {"source": "a calculated one from the Open Quantum Materials Database", "space_group": "I-4", "cell": {"a": 5.767, "c": 10.75}, "sites": [["Cd", "2a", 0, 0, 0], ["Cd", "2c", 0, 0.5, 0.25], ["Ge", "2b", 0, 0, 0.5], ["Si", "2d", 0, 0.5, 0.75], ["P", "8g", 0.2106, 0.2568, 0.6283]]}}, "notes_on_the_results": {"notes": ["Through its 4 P, each Cd shares corners with 4 Cd (Cd–P–Cd 99°), 4 Ge and 4 Si. Through its 4 P, Ge shares corners with 8 Cd and 4 Si. Through its 4 P, Si shares corners with 8 Cd and 4 Ge.", "The relaxed crystal is itself among the listed phases, one from our own calculations.", "No moments survive from a start with parallel spins.", "The band gap is indirect, from Γ to the zone-boundary point k = (0.5, 0.5, 0). The least direct gap lies at Γ. Here k is in the reciprocal axes of the conventional cell."]}, "run_times": {"relaxation_and_ground_state": ["The learned potential PET-MAD, first guess at the structure, which DFT may not use (8 atoms): 12 s on 4 vCPUs (AMD EPYC).", "r²SCAN single point, 2 runs (8 atoms): 11 s (245 k-points) and 13 s (4×4×4 k-mesh, spin-polarised) on 4 vCPUs (Intel Xeon 6975P-C).", "r²SCAN relaxation (8 atoms, 4×4×4 k-mesh, 4 steps): 9 s on 4 vCPUs (Intel Xeon 6975P-C).", "r²SCAN single point with band energies, 2 runs (8 atoms, 4×4×4 k-mesh): 5 s (bands at 8 k-points) and 14 s (bands at 62 k-points) on 4 vCPUs.", "Together these used 4.3 vCPU-minutes."]}}